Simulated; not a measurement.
{"formula": "SrBiCuOSe2", "space_group": "P2_1/m", "property": "elastic stiffness", "method": {"name": "r²SCAN, from the stresses under strains of about 1% with the atoms relaxed, at 0 K", "program": "dft", "known_error": "In our tests of r²SCAN on semiconductors and insulators without moments, the bulk modulus was typically 6% from the measured one (167 crystals), and the shear modulus 4%, mostly too high (57)."}, "notes": ["The constants are the independent ones, in Voigt's notation, with x along a and y in the plane of a and b.", "The first three moduli are a polycrystal's, as Hill's means of Reuss's and Voigt's bounds, and they give the sound speeds and the Debye temperature. The hydrostatic bulk modulus is a single crystal's, in the limit of zero pressure. The minimum conductivity is Cahill's estimate of what vibrations alone would carry in the same solid fully disordered, at high temperature, and isn't the crystal's.", "An elastically stable crystal can still have unstable vibrations.", "The values leave out spin–orbit coupling.", "The remaining notes are on the crystal's structure and ground state.", "r²SCAN puts Cu's and Ag's filled d levels too high, so such a compound's gap is typically 0.6 to 1.1 eV too narrow, and can close.", "With spin–orbit coupling a gap in r²SCAN is usually too narrow, so it needn't be nearer the real one than the gap without."], "values": {"bulk_modulus_GPa": 51.5, "shear_modulus_GPa": 24.8, "young_modulus_GPa": 64.0, "poisson_ratio": 0.29, "elastically_stable": true, "elastic_constants_GPa": {"C11": 96.5, "C12": 36.3, "C13": 33.5, "C22": 105, "C23": 32.1, "C33": 68.2, "C44": 28.7, "C55": 23.1, "C66": 21.4, "C15": -3.7, "C25": -5.9, "C35": 8.2, "C46": -1.1}, "density_g_per_cm3": 6.74, "hydrostatic_bulk_modulus_GPa": 50.4, "bulk_modulus_bounds_GPa": [50.4, 52.6], "shear_modulus_bounds_GPa": [23.7, 25.8], "universal_anisotropy_index": 0.48, "bulk_over_shear_modulus": 2.08, "young_moduli_along_x_y_z_GPa": [73.9, 81.6, 47.6], "linear_compressibilities_along_x_y_z_per_TPa": [5.02, 4.57, 10.2], "longitudinal_sound_speed_km_per_s": 3.54, "transverse_sound_speed_km_per_s": 1.92, "mean_sound_speed_km_per_s": 2.14, "debye_temperature_K": 228, "minimum_lattice_thermal_conductivity_W_per_m_K": 0.52}, "structure": {"cell": {"a": 7.664, "b": 4.055, "c": 9.259, "beta": 113.89}, "sites": [["Sr", "2e", 0.1496, 0.25, 0.4122], ["Bi", "2e", 0.6108, 0.25, 0.2031], ["Cu", "2e", 0.8705, 0.25, 0.9679], ["O", "2e", 0.8295, 0.25, 0.4267], ["Se", "2e", 0.131, 0.25, 0.8724], ["Se", "2e", 0.5878, 0.25, 0.71]], "relaxed_in": "r²SCAN", "starting_structure": "a calculated one from the Open Quantum Materials Database"}, "ground_state": {"method": "r²SCAN", "program": "dft", "energy_above_hull_meV_per_atom": 3, "magnetic_order": "none"}, "run_times": {"this_property": ["r²SCAN relaxation in a fixed cell for the elastic constants, 9 runs (12 atoms, 80 k-points): from 15 s (4 steps) to 32 s (7 steps) on 16 vCPUs (AMD EPYC), summing to 3.9 min."]}}